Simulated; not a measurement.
{"formula": "K3Zn2F7", "space_group": "I4/mmm", "property": "point defect", "of": {"defect": "In on Zn's site"}, "method": {"name": "HSE06 supercell at one k-point, with the atoms held where r²SCAN left them after a search in PBEsol, and corrected for its size", "program": "VASP 6.6.1, with our DFT code for the band gap and the permittivities, and pydefect 0.10.1 for the correction"}, "notes": ["Charges from +1 to −1 were calculated, in a supercell of 108 atoms whose images lie 12.1 Å apart. There, at one mean-value k-point, away from Γ, VASP relaxed twelve defect structures with PBEsol, and then, with r²SCAN, the best at each charge that the defect held. A relaxation stops, often at its first step in the second functional, once it is predicted to gain under 4 meV more in the first or 8 meV in the second, and that gain is counted. One that runs out of steps may have up to 50 meV left. The size correction (after Kumagai and Oba) uses a static permittivity of 5.9 to 8.2 by axis.", "Only the nearest neighbours are listed, so longer bonds may be left out.", "The remaining notes are on the crystal's structure and ground state.", "The gap of a halide in r²SCAN is typically 25 to 35% too narrow, by our tests."], "caution": "Some of these results are doubtful; see the notes after them.", "values": {"host_band_gap_eV": 6.63, "stable_charges": [1, -1], "transition_levels": [{"charges": "+1/-1", "above_valence_band_eV": 5.16, "below_conduction_band_eV": 1.47}]}, "structure": {"cell": {"a": 4.05, "c": 21.085}, "sites": [["K", "2a", 0, 0, 0], ["K", "4e", 0, 0, 0.1844], ["Zn", "4e", 0, 0, 0.4035], ["F", "2b", 0, 0, 0.5], ["F", "4e", 0, 0, 0.3083], ["F", "8g", 0, 0.5, 0.0949]], "relaxed_in": "r²SCAN", "starting_structure": "a measured one from the Crystallography Open Database"}, "ground_state": {"method": "r²SCAN", "program": "our DFT code", "energy_above_hull_meV_per_atom": 0, "magnetic_order": "none"}, "notes_on_the_results": {"notes": ["VASP then ran HSE06 on three of the defect's structures and on the perfect cell, with the atoms held. Those are the states that were stable in r²SCAN or might become so, and the hybrid hasn't tested any other charge. The valence-band top is the perfect cell's highest level, moved by r²SCAN's step from its k-point to the true top, and the gap of 6.6 eV is HSE06's by our DFT code.", "As the Fermi level rises through the gap, the defect's charge goes from +1 to −1. (+1/−1) lies 5.16 eV above the valence-band top and 1.47 eV below the conduction-band bottom. It takes more than one electron at once (negative U), and there the charge 0 lies 0.47 eV higher.", "Counting from the valence-band top, the study from r²SCAN's energies, in the same gap, has (+1/−1) at 5.12 eV.", "At a charge of +1, it has 6 F at 2.06 Å, where Zn had 6 F at 2.01 to 2.04 Å. At a charge of −1, it has 5 F at 2.28 to 2.56 Å, where Zn had 6 F at 2.01 to 2.04 Å (of which 1 F is now 3.09 Å away), and lies 1.0 Å off the site, and one F atom has moved 2.0 Å away from the defect's site.", "HSE06 often makes so wide a gap too narrow, by a few tenths of an eV or, in the widest, by over 2 eV, so levels may lie further from one edge or both than is given, and one just inside the true gap may be missed."], "on_the_method": {"known_error": "Twenty donors' levels were 0.13 eV from measured ones on average, but the eight deeper than 0.1 eV were 0.3 off and the worst 1.2."}}, "run_times": {"this_property": ["Our DFT code, r²SCAN single point (12 atoms, 64 k-points): 5 s on 4 vCPUs (Intel Xeon 6975P-C).", "Our DFT code, HSE06 single point with band energies (12 atoms, 49 k-points, bands at 2 k-points): 28 s on 16 vCPUs (AMD EPYC).", "Our DFT code, r²SCAN single point with band energies (12 atoms, 147 k-points, bands at 4 k-points): 5 s on 4 vCPUs (Intel Xeon 6975P-C).", "Our DFT code, r²SCAN DFPT Γ-point phonons, permittivity and Born charges with their ground state (12 atoms, 64 k-points, further k-points of its own for the field's response): 53 s on 4 vCPUs (Intel Xeon 6975P-C).", "pydefect, finite-size charge corrections, 13 runs: 2 to 4 s each on 4 vCPUs (AMD EPYC), summing to 38 s.", "Its runs, timed or not, include those on the perfect crystal, and the semilocal search for the defect's structures."]}}